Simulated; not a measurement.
{"formula": "TlIBr5", "space_group": "P-1", "property": "Bader charges", "method": {"name": "r²SCAN+rVV10, with Bader's analysis of the density", "program": "our DFT code", "known_error": "In our tests on over 100 crystals, our DFT code's and VASP's mean charges of an element differed by 0.01 e in the median, and by about 0.3 e at most, in perchlorates, where our DFT code's match a calculation with all the electrons."}, "notes": ["Sites are numbered by element in the order of the structure's list, and are given only where an element's atoms differ by 0.05 e or more.", "A Bader charge is not an oxidation state: in a salt it's usually smaller, and in an alloy it also counts how the atoms share the space.", "Our own script averages the atoms' charges, and gives any maximum of the density on a bond between two like atoms of a non-metal or metalloid to those atoms.", "The values leave out spin–orbit coupling.", "The remaining notes are on the crystal's structure and ground state.", "The gap of a halide in r²SCAN+rVV10 is typically 25 to 35% too narrow, by our tests.", "With spin–orbit coupling a gap in r²SCAN+rVV10 is usually too narrow, so it needn't be nearer the real one than the gap without."], "structure": {"cell": {"a": 6.295, "b": 7.837, "c": 12.285, "alpha": 103.01, "beta": 98.11, "gamma": 108.58}, "sites": [["Tl", "2i", 0.1398, 0.5502, 0.2124], ["I", "1a", 0, 0, 0], ["I", "1h", 0.5, 0.5, 0.5], ["Br", "2i", 0.1923, 0.3567, 0.9956], ["Br", "2i", 0.2363, 0.2483, 0.2972], ["Br", "2i", 0.2453, 0.7141, 0.4787], ["Br", "2i", 0.2724, 0.6225, 0.7901], ["Br", "2i", 0.4795, 0.8332, 0.2219]], "relaxed_in": "r²SCAN+rVV10", "starting_structure": "a calculated one from the Alexandria database"}, "values": {"mean_charges_e": {"Tl": 1.09, "I": 0.55, "Br": -0.33}, "charges_of_unlike_sites_e": {"I1": 0.28, "I2": 0.81, "Br1": -0.36, "Br2": -0.31, "Br3": -0.35, "Br4": -0.31, "Br5": -0.31}, "mean_basin_volumes_Å3": {"Tl": 22.4, "I": 37.5, "Br": 37.9}}, "ground_state": {"method": "r²SCAN+rVV10", "program": "our DFT code", "energy_above_hull_meV_per_atom": 71, "magnetic_order": "none"}, "notes_on_the_results": {"notes": ["The basins leave out 8% of the cell, where the density is under 0.001 electrons per bohr³.", "The remaining notes are on the crystal's structure and ground state.", "The crystal's relaxation began in space group P1 with 14 atoms in the primitive cell, and ended within 0.03 Å of the higher symmetry of space group P-1."]}, "run_times": {"this_property": ["Our DFT code, r²SCAN+rVV10 single point with Bader charges (14 atoms, 90 k-points): 41 s on 16 vCPUs (Intel Xeon)."]}}